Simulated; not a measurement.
{"formula": "Y3NiGa3Ge2", "space_group": "P-62m", "property": "optical response and colour of a metal", "method": {"name": "r²SCAN", "program": "dft", "known_error": "In our tests on 21 metals, its reflectance near 633 nm missed the measured one by 4 percentage points in the median, but by 19 to 28 in copper, TiN and AuAl₂, and in an earlier test by 38 in VN."}, "notes": ["The spectrum is that of independent particles, without local fields or spin–orbit coupling. The free electrons' damping isn't calculated, but taken as 0.1 eV. The transitions between bands are smeared by 0.1 eV, and their lifetimes, which would smooth peaks and dips, are left out.", "A reflectance is a flat surface's at normal incidence, and the colour is that of its mirror reflection in daylight. They and ε are means over polarisations. The film is free-standing and has that mean ε, and the sunlight is AM1.5G. The sphere is far smaller than the wavelength, and a value for a range is a mean over photon energy. The dip is the lowest clear local minimum from 390 to 750 nm, and its place is only rough.", "The lowest plasmon is taken as the first energy at which ε₁ rises through zero with an ε₂ under 2, or under 5 if that zero is sharp. The strongest peak of energy loss can lie far higher. Over 8 eV ε₁ often grazes zero, so the plasmon can be many eV wide, and another zero could have counted. Its energy hasn't been tested against measurement."], "structure": {"cell": {"a": 6.952, "c": 4.132}, "sites": [["Y", "3f", 0.3993, 0, 0], ["Ni", "1a", 0, 0, 0], ["Ga", "3g", 0.7728, 0, 0.5], ["Ge", "2d", "1/3", "2/3", 0.5]], "relaxed_in": "r²SCAN", "starting_structure": "a calculated one from the Alexandria database"}, "values": {"unscreened_plasma_energy_of_free_electrons_eV": 3.46, "least_unscreened_plasma_energy_over_polarisations_eV": 3.41, "polarisation_of_plasmon_and_onset": "none, as they are those of the mean ε", "lowest_plasmon_eV": 14.95, "interband_onset_eV": null, "reflectance_percent": {"450 nm": 52, "550 nm": 50, "633 nm": 50, "650 nm": 50}, "permittivity_at_633_nm": {"ε1": 7.4, "ε2": 19}, "dip_in_reflectance": {"wavelength_nm": 580, "reflectance_percent": 49}, "interband_ε2": {"0.5 eV": 28, "0.75 eV": 17, "1 eV": 17, "1.25 eV": 23, "1.5 eV": 26, "2 eV": 19, "3 eV": 21, "5 eV": 8.2}, "colour_CIELAB": {"L*": 76, "a*": 0, "b*": -2, "C*": 2}, "sunlight_absorbed_by_an_opaque_piece_percent": 47, "daylight_through_a_10_nm_film_percent": 20, "width_of_hyperbolic_range_eV": 0.0, "absorption_of_a_small_sphere_in_water_um2_per_um3": {"400 to 700 nm": 11, "700 to 1350 nm": 4.3}, "mean_interband_ε2_from_800_to_2500_nm": 21}, "ground_state": {"method": "r²SCAN", "program": "dft", "energy_above_hull_meV_per_atom": 26, "magnetic_order": "none"}, "notes_on_the_results": {"notes": ["The free electrons' plasma energy is 3.46 eV (3.5 across c and 3.4 along c). The mean ε₁ first rises through zero at 0.78 eV, but with an ε₂ of 19 that is too damped to count as a plasmon. The lowest zero that is sharp, or has little loss, is the plasmon at 14.95 eV.", "Up to 8 eV, the mean ε₂ of the transitions between bands has local peaks of 27 at 1.6 eV and 23 at 2.5 eV. It is already over 1 at 0.3 eV, the lowest energy that is looked at, so no onset is given. A clear window, in which it stays under 1 just above the plasmon, is looked for only where the plasmon lies under 5 eV.", "The absorption of a small sphere of it in water has no strong, clear peak between 0.5 and 5 eV, but rises to 59 μm² per μm³ by 5 eV. The sphere's plasmon needs ε₁ near −3.5 and a small ε₂.", "From 3.06 eV to 3.76 eV, ε₁ is negative for one polarisation and positive for another, and that is the widest of several such stretches. But to count as hyperbolic it has to be larger in size than ε₂ in both, and no such range is 0.05 eV wide. Within that stretch it comes nearest at 3.60 eV, where ε is −6.2 + 18i across c and 6.1 + 18i along c."]}, "run_times": {"this_property": ["r²SCAN single point with independent-particle optics (9 atoms, 539 k-points, 132 bands, k·p interpolation between the k-points): 50 s on 4 vCPUs (AMD EPYC)."]}}